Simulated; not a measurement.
{"formula": "Sc3Ti2NbN6", "space_group": "C2/m", "property": "electric field gradients and quadrupole couplings", "method": {"name": "r²SCAN", "program": "dft", "known_error": "In our tests on 74 crystals, 83 quadrupole couplings of various elements lay typically 10% from the measured ones, and within 25% four times in five, though small ones can be far off."}, "notes": ["The gradients are for atoms at rest. Vzz is the tensor's principal value of largest size. A coupling is the size of eQVzz/h, for the isotope's tabulated quadrupole moment Q (Stone, IAEA, INDC(NDS)-0833, 2021). A site's number counts its element's sites in the structure's order."], "caution": "Some of these results are doubtful; see the notes after them.", "structure": {"cell": {"a": 5.347, "b": 9.265, "c": 5.394, "beta": 109.31}, "sites": [["Sc", "2a", 0, 0, 0], ["Sc", "4g", 0, 0.3325, 0], ["Ti", "4h", 0, 0.1676, 0.5], ["Nb", "2d", 0, 0.5, 0.5], ["N", "4i", 0.242, 0, 0.74], ["N", "8j", 0.2489, 0.3308, 0.7394]], "relaxed_in": "r²SCAN", "starting_structure": "a calculated one from the Alexandria database"}, "values": {"sites": {"Sc1": {"Vzz_1e21_V_per_m2": -0.95, "asymmetry": 0.42, "isotope": "45Sc", "quadrupole_coupling_size_MHz": 5.06, "highest_NQR_line_MHz": 1.06}, "Sc2": {"Vzz_1e21_V_per_m2": 0.45, "asymmetry": 0.79, "isotope": "45Sc", "quadrupole_coupling_size_MHz": 2.41, "highest_NQR_line_MHz": 0.482}, "Ti": {"Vzz_1e21_V_per_m2": -1.06, "asymmetry": 0.11, "isotope": "49Ti", "quadrupole_coupling_size_MHz": 6.32, "highest_NQR_line_MHz": 1.35}, "Nb": {"Vzz_1e21_V_per_m2": -1.08, "asymmetry": 0.18, "Vzz_axis": "at 56° to its shortest bond (to N)", "isotope": "93Nb", "quadrupole_coupling_size_MHz": 8.35, "highest_NQR_line_MHz": 1.39}, "N1": {"Vzz_1e21_V_per_m2": -0.36, "asymmetry": 0.02, "isotope": "14N", "quadrupole_coupling_size_MHz": 0.176, "highest_NQR_line_MHz": 0.133}, "N2": {"Vzz_1e21_V_per_m2": -0.32, "asymmetry": 0.11, "isotope": "14N", "quadrupole_coupling_size_MHz": 0.158, "highest_NQR_line_MHz": 0.123}}}, "ground_state": {"method": "r²SCAN", "program": "dft", "energy_above_hull_meV_per_atom": 47, "magnetic_order": "none"}, "notes_on_the_results": {"notes": ["At Nb, a coarser mesh of k-points changes the gradient by 11%.", "By Löwdin's projections, Nb's d orbitals hold 3.78 electrons, and dxy + dx²−y² − (dxz + dyz)/2 − dz² is −0.10, with z along the axis of Vzz. These counts move charge from anions to cations, so they compare only between sites with like neighbours, and to about 0.03 electron. A positive imbalance makes Vzz more positive, but uneven p orbitals, which aren't counted, often outweigh it.", "At Sc1, Sc2, Ti, N1 and N2, a coarser mesh of k-points may change the gradient by up to a quarter, or by 0.04 × 10²¹ V/m² where it is small."]}, "run_times": {"this_property": ["r²SCAN single point with electric field gradients, 2 runs (12 atoms): 10 s (9×9×9 k-mesh) and 18 s (1,470 k-points) on 16 vCPUs (AMD EPYC).", "r²SCAN single point (12 atoms, 9×9×9 k-mesh): 14 s on 16 vCPUs (AMD EPYC).", "Together these used 11 vCPU-minutes."]}}